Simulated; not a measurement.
{"material": "amorphous SiO₂/largely crystalline HfO₂ with an oxide layer of 50% Al and 50% B", "family": "dipole layers between amorphous silica and largely crystalline hafnia", "design": {"dopant": "Al", "codopant": "B", "share": 50}, "added_cations_1e14_per_cm2": {"Al": 3.63, "B": 3.63}, "method": "Learned potentials made this structure. NEP89 quenched the two films, and PET-MAD relaxed them, and then, with every mass set to 25 u, melted the middle of the stack at 5000 K, held it at 3200 K for 4.5 ps, cooled it to 1400 K in 9 ps and then to 100 K, and relaxed it. r²SCAN at 500 eV (PAW, Γ point, dipole correction) then relaxed it for up to 12 steps, towards 0.12 eV/Å. Atoms tagged 0 stayed where the potentials put them, and those tagged 2 moved as one body. The undoped stacks' and crystalline oxides' values were calculated beforehand in the DFT code, with the same PAW files. A threshold shift is the vacuum step of a blank, which is the same stack with a layer of HfO₂, less this stack's.", "check_against_measurements": "This method missed its check: for six elements, differences between mean shifts were 0.32 V off, where 0.25 was allowed and predicting no change gives 0.44. That supports a large change's direction, and not its size. The other quantities are unchecked. Measured with Al alone, in other stacks: +40 mV for each 10¹⁴/cm² (Suarez-Segovia et al., IEEE Electron Device Letters), and +0.12 V for 0.56 nm of its oxide (Zheng et al., IEEE Transactions on Electron Devices, 2022). No measured shift was compared for B.", "limits": "There is no silicon channel, gate metal or fixed charge, and the layer was put at the interface by hand. The potentials have no explicit long-range electrostatics. PET-MAD's energies favour large dipoles more than r²SCAN's do, so it probably exaggerates differences between layers. The slab's free faces can set its gap. The melt's height is fixed by an assumed volume for each oxide, which the added thickness mostly repeats.", "note": "This is one small glass. Its step scatters from glass to glass by 0.6 to 1.2 V, depending on the layer, so only the mean of many is a prediction. A state's shares are as the DFT code divides it among the atoms, and another division would give other shares.", "zero_of_the_shifts": "The blank only adds HfO₂ to HfO₂, which should shift nothing, yet its vacuum step lies 0.26 ± 0.05 V from that of the stack with no layer, for an unknown cause. So the zero of these shifts is unsure by about that much, and those from the blank were mostly more negative than the measured ones.", "threshold_shift_of_all_cells_V": {"mean": 0.003, "standard_error": 0.094, "cells": 128, "mean_from_the_stack_with_no_layer": 0.268}, "r2SCAN": {"vacuum_step_hafnia_less_silica_eV": -0.252, "slab_gap_eV": 4.472, "highest_filled_state_shares": {"O": 0.94, "Si": 0.0, "Hf": 0.04, "B": 0.0, "Al": 0.01}, "lowest_empty_state_shares": {"O": 0.68, "Si": 0.22, "Hf": 0.03, "B": 0.02, "Al": 0.05}, "threshold_shift_V": -1.371, "largest_force_left_eV_per_angstrom": 0.113, "dopants": {"Al": {"effective_coordination_number": 3.84, "oxygen_bond_angstrom": 1.782, "share_of_its_oxygens_on_Si": 0.44, "share_of_its_oxygens_on_Hf": 0.44}, "B": {"effective_coordination_number": 2.72, "oxygen_bond_angstrom": 1.337, "share_of_its_oxygens_on_Si": 0.2, "share_of_its_oxygens_on_Hf": 0.5}}, "Si_O_Si_bridges": 44, "oxygens_on_one_Si": 8, "O_O_bonds": 0}, "structure_from_the_learned_potentials": {"cell_angstrom": [10.5, 10.5, 28.0], "elements": "O Si O Si O O O Si Si Si Si O O O O O O O Si O O O O O O O O Si Si O O O Si Si Si Si O O O O O Si O Si Si O O Si O O O Si Si Si O O Si O O O O O O O O O O Si Si O O Si O O O O Hf O Hf O Hf O O O O O O O Hf O O O O Hf O Hf Hf Hf Hf Hf O O O O O O O O Hf Hf O O O O O O O O Hf Hf O O Hf O Hf O O Hf O Hf O Hf O O Hf O Hf O Hf Hf O Hf O O B B Al Al O O O O O O O B Al Al O O O B O O", "tags": "11100011011101111000110011011101001011001111000111100000000100000100000112211211111112122112122122112222121111211122211212222222211211212212112211111111111111111111", "positions_angstrom": [[7.958, 6.593, 11.794], [2.156, 2.983, 13.811], [6.105, 2.67, 9.477], [8.991, 2.382, 6.194], [5.299, 9.043, 7.093], [9.316, 6.219, 5.108], [1.884, 1.465, 13.214], [8.731, 0.879, 11.349], [4.609, 7.704, 7.676], [2.74, 4.459, 11.23], [5.627, 3.022, 10.999], [1.56, 9.826, 9.347], [9.418, 9.768, 7.456], [8.308, 1.911, 12.617], [6.976, 5.526, 9.492], [2.916, 6.112, 11.171], [4.312, 5.338, 9.205], [3.86, 3.095, 7.982], [1.38, 1.75, 6.553], [6.755, 5.609, 5.101], [4.199, 3.721, 11.247], [4.395, 7.83, 9.305], [10.026, 8.776, 5.107], [5.055, 3.831, 5.842], [6.741, 4.173, 11.592], [8.382, 1.57, 9.945], [8.08, 2.36, 7.548], [4.216, 6.548, 10.278], [9.507, 6.018, 11.61], [0.045, 7.077, 12.289], [10.437, 7.407, 7.306], [7.756, 10.184, 11.787], [5.292, 5.45, 5.774], [2.692, 6.386, 6.125], [2.508, 0.619, 9.16], [8.342, 5.941, 8.734], [5.409, 6.529, 11.359], [9.527, 5.726, 9.921], [0.071, 2.704, 6.466], [8.96, 0.892, 5.49], [2.112, 4.103, 9.754], [2.51, 0.385, 12.198], [1.932, 4.019, 12.544], [0.536, 9.647, 10.572], [9.948, 10.167, 5.957], [8.339, 5.241, 7.293], [8.464, 3.611, 5.275], [7.274, 1.727, 8.796], [10.269, 0.448, 11.152], [3.911, 10.254, 12.679], [5.702, 1.77, 11.945], [4.161, 2.634, 6.459], [5.199, 0.071, 7.608], [8.218, 5.172, 5.674], [0.951, 0.298, 5.955], [2.693, 2.35, 5.788], [10.4, 7.28, 5.675], [2.547, 5.174, 7.218], [3.906, 0.121, 8.586], [10.048, 8.594, 9.875], [8.208, 7.57, 8.575], [5.4, 6.366, 7.141], [3.919, 6.022, 5.091], [6.625, 0.3, 8.316], [1.715, 1.569, 8.116], [2.654, 1.095, 10.728], [4.995, 1.237, 6.482], [9.597, 8.398, 8.306], [3.162, 4.442, 8.546], [3.12, 7.67, 7.019], [1.366, 6.71, 5.273], [6.792, 5.782, 11.072], [4.992, 5.053, 16.987], [1.85, 9.638, 22.905], [1.851, 6.141, 22.909], [0.194, 2.648, 19.184], [3.97, 4.418, 18.693], [1.848, 2.638, 22.905], [6.64, 9.554, 17.66], [0.178, 6.046, 19.067], [3.984, 0.833, 18.839], [2.847, 9.75, 18.986], [2.503, 8.004, 17.084], [5.421, 6.034, 19.309], [7.545, 0.888, 17.446], [4.255, 4.391, 20.896], [8.069, 9.581, 19.105], [9.505, 4.396, 20.894], [3.001, 7.889, 22.481], [5.427, 9.713, 19.29], [0.051, 9.602, 19.24], [9.508, 7.888, 20.896], [1.51, 9.449, 11.968], [2.997, 0.889, 22.478], [6.776, 0.891, 21.092], [1.434, 6.287, 17.465], [0.415, 9.639, 21.376], [5.666, 6.14, 21.38], [3.863, 8.033, 18.769], [9.261, 7.92, 18.796], [9.502, 0.895, 20.893], [1.53, 4.391, 21.091], [9.541, 9.643, 22.844], [9.539, 2.643, 22.845], [8.164, 6.147, 19.081], [9.543, 6.14, 22.851], [5.665, 2.541, 16.462], [7.784, 7.893, 17.243], [1.072, 9.458, 16.678], [9.15, 4.348, 18.746], [6.78, 4.392, 21.09], [10.481, 7.88, 17.183], [2.921, 6.222, 18.924], [5.309, 7.904, 17.402], [4.251, 0.89, 20.895], [7.102, 6.14, 22.908], [4.292, 9.641, 22.853], [2.88, 2.53, 18.933], [5.264, 3.94, 15.248], [8.247, 0.891, 22.477], [4.867, 0.15, 17.028], [4.292, 6.138, 22.849], [8.251, 7.89, 22.479], [1.535, 7.89, 21.089], [2.998, 4.388, 22.479], [7.099, 2.642, 22.906], [6.782, 7.889, 21.091], [5.662, 2.642, 21.379], [7.101, 9.639, 22.906], [9.222, 0.789, 18.781], [0.1, 0.785, 17.202], [5.663, 9.639, 21.38], [7.498, 4.331, 17.466], [8.196, 2.599, 19.079], [0.412, 2.641, 21.376], [2.338, 4.345, 17.371], [8.249, 4.391, 22.479], [1.526, 0.89, 21.089], [1.359, 2.506, 17.568], [0.414, 6.141, 21.38], [5.447, 2.66, 19.12], [6.599, 6.209, 17.728], [4.257, 7.896, 20.898], [4.289, 2.64, 22.848], [0.519, 4.352, 15.753], [4.52, 10.362, 13.923], [1.037, 8.105, 13.347], [6.735, 0.688, 12.78], [5.854, 10.462, 14.065], [0.766, 9.081, 14.782], [1.035, 3.252, 15.012], [0.818, 5.635, 15.568], [2.67, 0.884, 16.842], [2.626, 7.411, 13.668], [4.449, 5.836, 14.353], [3.802, 0.358, 16.228], [6.807, 2.588, 17.83], [8.022, 3.68, 12.911], [3.642, 10.398, 14.967], [9.412, 4.595, 12.397], [3.629, 3.086, 14.41], [3.529, 6.606, 14.024], [10.326, 3.926, 16.914], [6.967, 3.916, 14.244]]}, "structure_after_r2SCAN": {"cell_angstrom": [10.5, 10.5, 28.0], "elements": "O Si O Si O O O Si Si Si Si O O O O O O O Si O O O O O O O O Si Si O O O Si Si Si Si O O O O O Si O Si Si O O Si O O O Si Si Si O O Si O O O O O O O O O O Si Si O O Si O O O O Hf O Hf O Hf O O O O O O O Hf O O O O Hf O Hf Hf Hf Hf Hf O O O O O O O O Hf Hf O O O O O O O O Hf Hf O O Hf O Hf O O Hf O Hf O Hf O O Hf O Hf O Hf Hf O Hf O O B B Al Al O O O O O O O B Al Al O O O B O O", "tags": "11100011011101111000110011011101001011001111000111100000000100000100000112211211111112122112122122112222121111211122211212222222211211212212112211111111111111111111", "positions_angstrom": [[8.03, 6.457, 11.804], [2.168, 2.594, 13.605], [6.156, 2.588, 9.505], [8.991, 2.382, 6.194], [5.299, 9.043, 7.093], [9.316, 6.219, 5.108], [1.935, 1.068, 13.087], [8.836, 0.762, 11.238], [4.609, 7.704, 7.676], [2.757, 4.315, 11.196], [5.669, 2.934, 11.016], [1.553, 9.744, 9.222], [9.418, 9.768, 7.456], [8.404, 1.739, 12.528], [6.989, 5.507, 9.494], [2.961, 5.967, 11.179], [4.341, 5.3, 9.19], [3.86, 3.095, 7.982], [1.38, 1.75, 6.553], [6.755, 5.609, 5.101], [4.222, 3.594, 11.177], [4.382, 7.779, 9.312], [10.026, 8.776, 5.107], [5.055, 3.831, 5.842], [6.769, 4.097, 11.57], [8.515, 1.522, 9.861], [8.08, 2.36, 7.548], [4.239, 6.483, 10.288], [9.565, 5.87, 11.542], [0.14, 6.872, 12.215], [10.437, 7.407, 7.306], [7.808, 10.077, 11.543], [5.292, 5.45, 5.774], [2.692, 6.386, 6.125], [2.481, 0.561, 9.109], [8.342, 5.941, 8.734], [5.45, 6.483, 11.353], [9.554, 5.677, 9.85], [0.071, 2.704, 6.466], [8.96, 0.892, 5.49], [2.104, 4.058, 9.716], [2.628, 0.093, 12.038], [1.917, 3.711, 12.416], [0.616, 9.507, 10.515], [9.948, 10.167, 5.957], [8.339, 5.241, 7.293], [8.464, 3.611, 5.275], [7.326, 1.689, 8.797], [10.37, 0.31, 11.106], [4.097, 9.998, 12.311], [5.794, 1.721, 12.019], [4.161, 2.634, 6.459], [5.199, 0.071, 7.608], [8.218, 5.172, 5.674], [0.951, 0.298, 5.955], [2.693, 2.35, 5.788], [10.4, 7.28, 5.675], [2.547, 5.174, 7.218], [3.906, 0.121, 8.586], [10.088, 8.484, 9.856], [8.208, 7.57, 8.575], [5.4, 6.366, 7.141], [3.919, 6.022, 5.091], [6.625, 0.3, 8.316], [1.715, 1.569, 8.116], [2.654, 0.979, 10.665], [4.995, 1.237, 6.482], [9.597, 8.398, 8.306], [3.162, 4.442, 8.546], [3.12, 7.67, 7.019], [1.366, 6.71, 5.273], [6.823, 5.708, 11.085], [4.983, 4.426, 16.658], [1.864, 8.977, 22.499], [1.866, 5.48, 22.503], [0.183, 2.05, 18.804], [3.951, 3.792, 18.341], [1.863, 1.977, 22.499], [6.664, 8.914, 17.26], [0.165, 5.39, 18.74], [4.003, 0.232, 18.434], [2.803, 9.116, 18.4], [2.57, 7.26, 16.733], [5.426, 5.427, 18.906], [7.574, 0.245, 17.02], [4.27, 3.73, 20.49], [8.091, 8.946, 18.705], [9.519, 3.735, 20.488], [3.015, 7.228, 22.075], [5.401, 9.048, 18.878], [0.106, 8.956, 18.765], [9.523, 7.227, 20.49], [1.626, 9.199, 11.821], [3.012, 0.228, 22.072], [6.79, 0.23, 20.686], [1.432, 5.638, 17.137], [0.429, 8.978, 20.97], [5.68, 5.479, 20.974], [3.91, 7.352, 18.35], [9.25, 7.249, 18.402], [9.516, 0.234, 20.487], [1.544, 3.73, 20.685], [9.556, 8.982, 22.438], [9.554, 1.982, 22.439], [8.147, 5.51, 18.712], [9.557, 5.479, 22.445], [5.754, 1.924, 15.966], [7.814, 7.248, 16.845], [1.188, 8.875, 16.746], [9.141, 3.708, 18.392], [6.794, 3.731, 20.684], [10.547, 7.216, 16.885], [2.92, 5.563, 18.61], [5.343, 7.258, 16.978], [4.266, 0.229, 20.489], [7.117, 5.479, 22.502], [4.307, 8.98, 22.447], [2.865, 1.9, 18.585], [5.331, 3.45, 14.937], [8.261, 0.23, 22.071], [4.909, -0.459, 16.64], [4.307, 5.477, 22.443], [8.266, 7.228, 22.074], [1.549, 7.229, 20.683], [3.012, 3.727, 22.073], [7.113, 1.981, 22.5], [6.797, 7.228, 20.685], [5.676, 1.98, 20.973], [7.115, 8.978, 22.5], [9.211, 0.188, 18.382], [0.142, 0.236, 16.893], [5.677, 8.978, 20.974], [7.495, 3.687, 17.106], [8.172, 1.945, 18.69], [0.427, 1.98, 20.97], [2.371, 3.727, 16.991], [8.264, 3.73, 22.073], [1.541, 0.229, 20.683], [1.369, 1.921, 17.189], [0.429, 5.48, 20.974], [5.445, 1.964, 18.666], [6.636, 5.57, 17.338], [4.272, 7.235, 20.492], [4.303, 1.979, 22.442], [0.494, 3.832, 15.442], [4.664, 9.951, 13.585], [1.145, 7.806, 13.33], [6.837, 0.5, 12.65], [5.984, 10.052, 13.79], [0.886, 8.706, 14.764], [1.005, 2.71, 14.766], [0.826, 5.091, 15.204], [2.752, 0.382, 16.453], [2.756, 7.134, 13.57], [4.498, 5.412, 14.085], [3.852, -0.189, 15.839], [6.824, 1.939, 17.393], [8.132, 3.51, 12.815], [3.726, 9.866, 14.568], [9.492, 4.402, 12.226], [3.646, 2.702, 14.146], [3.617, 6.264, 13.869], [10.317, 3.437, 16.61], [7.119, 3.762, 14.151]]}, "run_times": ["melt and quench of 2 cells with the learned potential PET-MAD, 64 runs (164 atoms): 2,103 to 6,297 s each on 4 vCPUs (AMD EPYC, Intel Xeon).", "r²SCAN relaxation, 128 runs (164 atoms): 118 to 925 s each on 16 vCPUs (AMD EPYC, Intel Xeon).", "HSE06 single point, 4 runs (164 atoms): 369 to 558 s each on 16 vCPUs (AMD EPYC)."]}